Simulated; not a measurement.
{"reaction": "SiH3(NEt2) + HF → SiH2F(NEt2) + H2", "what": "Exchange of H in (diethylamino)silane with HF, in the gas", "ligands": {"NEt2": "diethylamido"}, "about": "Each species is calculated as one uncharged molecule in vacuum, in its lowest form found, whatever its form in a real solid, liquid or vapour. Molecules are chosen to fill series, and some have never been made.", "series": ["Exchange of H in SiH3Z with HF, in the gas", "Exchange of H in SiH3(NEt2) with a co-reactant, in the gas"], "method": {"program": "The DFT code, in Gaussian basis sets, with all electrons and scalar relativity (X2C).", "structures": "Shapes, conformers and spins were searched with the learned potential OrbMol-v2. The lowest few of each spin were then relaxed in PBE0-D3(BJ), which also gave the harmonic vibrations. That used x2c-TZVPPall on C and H, and the energies' basis on other atoms.", "energies": "Single points on those structures, each with a search for lower electronic states, in x2c-TZVPPall (quadruple zeta from K on) with added diffuse functions, and with no counterpoise correction. Open shells are unrestricted, and so is a singlet where that lowers it. Each species has the spin that is lowest in ωB97M-V, which is the main method. ωB97M(2) is a double hybrid.", "CCSD(T)": "On restricted Hartree–Fock orbitals, in x2c-TZVPPall, plus MP2's change on going to x2c-QZVPPall with added diffuse functions. Hf to Hg instead have cc-pwCVTZ-PP and cc-pwCVQZ-PP, with core potentials. The valence is correlated, with any shells just under it, and the rest is frozen. It isn't extrapolated to a complete basis.", "thermal_terms": "An ideal gas at 1 bar, of rigid rotors with PBE0-D3(BJ)'s unscaled harmonic vibrations. The entropy of modes under about 100 cm⁻¹ is damped by Grimme's formula. Only one conformer counts, so entropies and free energies of floppy molecules are rough. All the methods share these terms, and the spin–orbit shift.", "charges_and_bond_orders": "Intrinsic charges and spin populations come from the DFT code's own form of intrinsic atomic orbitals, and bond orders are Wiberg–Mayer indices in similar orbitals.", "spin_orbit_coupling": "Only degenerate radicals' first-order lowering is counted, from their PBE0 orbitals, or for a free atom from the DFT code's built-in PBE atom."}, "check_against_measurements": "On 30 measured exchange enthalpies (nearly all the mean, per ligand, of replacing all of a centre's halides, methyls or hydrides with HF or water), ωB97M-V is off by a mean of 5 kJ/mol (11%), and passes the marks that were set beforehand. Its changes between like molecules are 19% off, and 58 of the 58 clear ones have the right sign. The other methods' mean errors are PBE0-D3(BJ) 15% on 32, r²SCAN-D4 10% on 32, ωB97M(2) 9.7%, CCSD(T) 7.6%. Cases that the two ωB97M functionals were probably fitted to don't count for those.", "check_of_the_search": "Of 139 random reactions that were searched again, with 2.5 times the effort and other random starts, 0 of 263 species and 2 of 32 saddles came out over 4 kJ/mol lower. The largest fall in a barrier was 41 kJ/mol (13%). The reaction enthalpies moved by a mean of 0.1 kJ/mol (0.04%). That leaves out 1 whose repeat hadn't ended.", "products_less_reactants": {"enthalpy_at_298_K_kJ_per_mol": {"ωB97M-V": -145.9, "PBE0-D3(BJ)": -135.6, "r²SCAN-D4": -150.4, "ωB97M(2)": -145.0, "CCSD(T)": -146.4}, "agreement": "The 5 values agree on its sign. They span 15 kJ/mol, or 10% of ωB97M-V's.", "its_parts_kJ_per_mol": {"ωB97M-V electronic energy": -138.1, "spin–orbit shift": 0.0, "PBE0-D3(BJ) zero-point energy": -9.2, "heating to 298 K": 1.4}, "PBE0-D3(BJ)_entropy_at_298_K_J_per_mol_K": -30, "ωB97M-V_Gibbs_energy_at_1_bar_kJ_per_mol": {"298 K": -137, "500 K": -131, "700 K": -125}, "D3(BJ)_dispersion's_part_of_PBE0's_value_kJ_per_mol": -0.5}, "barrier": {"path": "One step, in the reactant's spin, in which one molecule of the co-reactant binds to the centre, and passes a hydrogen to the leaving ligand's donor atom. No other mechanism was searched, and one may be faster. Any complex of the two reactants isn't calculated here. Where a Lewis acid meets a base such as NH3 or H2O, the barrier from their complex can be higher by 100 kJ/mol or more.", "search": "It's the lowest found in 40 tries with the learned potential OrbMol-v2, refined in PBE0-D3(BJ). Only the potential's own saddle, which lies close by, was followed downhill to both sides.", "check_against_measurements": "This kind of step is unchecked, as the check had no such case. A check on 9 measured activation energies (of β-hydride elimination from alkyls of B, Al and Ga, and of the decay of SiH4, Si2H6 and GeH4) missed its marks, as only 5 gave a saddle in PBE0. With ωB97M-V added for such saddles, 9 of the same cases give one, and ωB97M-V is off by a mean of 10 kJ/mol (6.3%), and most on Si2H6, whose saddle lies under its products. Its changes between like molecules are 83% off, and too few are clear for a verdict.", "from_the_separate_reactants_to_the_saddle_without_tunnelling": {"enthalpy_at_298_K_kJ_per_mol": {"ωB97M-V": 93.1, "PBE0-D3(BJ)": 89.2, "r²SCAN-D4": 75.6, "ωB97M(2)": 99.6, "CCSD(T)": 105.0}, "agreement": "The 5 values agree on its sign. They span 29 kJ/mol, or 31% of ωB97M-V's.", "its_parts_kJ_per_mol": {"ωB97M-V electronic energy": 97.3, "spin–orbit shift": 0.0, "PBE0-D3(BJ) zero-point energy": 2.0, "heating to 298 K": -6.2}, "PBE0-D3(BJ)_entropy_at_298_K_J_per_mol_K": -155, "ωB97M-V_Gibbs_energy_at_1_bar_kJ_per_mol": {"298 K": 139, "500 K": 171, "700 K": 202}, "D3(BJ)_dispersion's_part_of_PBE0's_value_kJ_per_mol": -4.9}, "saddle_in_PBE0-D3(BJ)": {"imaginary_wavenumber_cm⁻¹": 1040, "breaking": [{"bond": "F–H", "length_Å": 1.199, "order": 0.3}, {"bond": "Si–H", "length_Å": 1.711, "order": 0.39}], "forming": [{"bond": "H–H", "length_Å": 0.971, "order": 0.41}, {"bond": "Si–F", "length_Å": 2.004, "order": 0.24}], "moving_hydrogen's_intrinsic_charge_e": 0.3, "centre's_intrinsic_charge_e": 1.0, "atoms_Å": "Si 0.000 0.000 0.000; H 1.348 0.123 -0.631; H -0.415 -1.405 -0.183; H -0.563 0.873 -1.360; C 2.474 0.230 2.634; C 1.610 1.208 1.857; N 0.294 0.684 1.523; C -0.680 0.756 2.603; C -1.295 2.135 2.773; H 2.679 -0.659 2.033; H 1.987 -0.093 3.556; H 3.429 0.687 2.904; H 1.486 2.132 2.432; H 2.124 1.490 0.936; H -1.469 0.028 2.422; H -0.189 0.450 3.534; H -1.980 2.145 3.623; H -0.533 2.896 2.953; H -1.853 2.410 1.879; F -1.956 0.416 0.135; H -1.387 0.788 -0.853"}}, "rates": {"method": "Transition-state theory for this one path, with no tunnelling or recrossing, for a free precursor molecule in 100 Pa of the co-reactant. It's capped where the step or its reverse would outrun the collisions of hard spheres 5 Å across. Where the two bind by over about 90 kJ/mol, most of the precursor can be held as their complex, and reacts more slowly than this. It's the forward rate alone, in the high-pressure limit, so a small molecule at a reactor's pressure can be far slower, and a surface far faster. The rates aren't checked against measurements, and an error of 10 kJ/mol changes one 8-fold at 300 °C. The methods share their entropies, whose error can be tenfold too, and isn't in the spread.", "200 °C": {"log10_of_the_rate_per_s": {"ωB97M-V": -8.4, "PBE0-D3(BJ)": -8.0, "r²SCAN-D4": -6.5, "ωB97M(2)": -9.1, "CCSD(T)": -9.7}, "spread_across_methods_in_powers_of_ten": 3.2, "in_ωB97M-V": {"set_by": "the saddle", "ΔH_kJ_per_mol": 92, "log10_of_the_prefactor_of_exp(−ΔH/RT)_per_s": 1.7}}, "300 °C": {"log10_of_the_rate_per_s": {"ωB97M-V": -6.5, "PBE0-D3(BJ)": -6.2, "r²SCAN-D4": -5.0, "ωB97M(2)": -7.1, "CCSD(T)": -7.6}, "spread_across_methods_in_powers_of_ten": 2.7, "in_ωB97M-V": {"set_by": "the saddle", "ΔH_kJ_per_mol": 91, "log10_of_the_prefactor_of_exp(−ΔH/RT)_per_s": 1.8}}, "400 °C": {"log10_of_the_rate_per_s": {"ωB97M-V": -5.2, "PBE0-D3(BJ)": -4.9, "r²SCAN-D4": -3.9, "ωB97M(2)": -5.7, "CCSD(T)": -6.1}, "spread_across_methods_in_powers_of_ten": 2.3, "in_ωB97M-V": {"set_by": "the saddle", "ΔH_kJ_per_mol": 91, "log10_of_the_prefactor_of_exp(−ΔH/RT)_per_s": 1.9}}}, "species": [{"species": "SiH3(NEt2)", "name": "(diethylamino)silane", "formula": "C4H13NSi", "spin": "singlet", "starts_relaxed": {"by the learned potential": 32, "by DFT, until clearly higher": 3}, "in_PBE0-D3(BJ)": {"bonds_to_the_centre": [{"ligand": "H", "count": 2, "distances_Å": {"Si–H": 1.486}, "bond_order": 0.94, "relaxed_force_constant_N_per_m": 279, "ligand's_intrinsic_charge_e": -0.14}, {"ligand": "H", "count": 1, "distances_Å": {"Si–H": 1.497}, "bond_order": 0.89, "relaxed_force_constant_N_per_m": 264, "ligand's_intrinsic_charge_e": -0.17}, {"ligand": "NEt2", "count": 1, "distances_Å": {"Si–N": 1.716}, "bond_order": 0.9, "relaxed_force_constant_N_per_m": 422, "ligand's_intrinsic_charge_e": -0.33}], "angles_degrees": {"H–Si–H": [107, 111], "H–Si–N": [108, 116]}, "centre's_charge_e": {"intrinsic": 0.78, "Bader": 2.83}, "dipole_moment_D": 1.19, "highest_filled_level_eV": -6.34, "orbital_gap_eV": 6.12, "zero_point_energy_kJ_per_mol": 431.2, "entropy_at_298_K_J_per_mol_K": 389, "strongest_harmonic_infrared_bands_[cm⁻¹,km/mol]": [[972, 349], [1232, 136], [2149, 175], [2213, 217], [3125, 86]], "atoms_Å": "Si 0.000 0.000 0.000; H 1.128 -0.502 -0.828; H -1.266 -0.701 -0.338; H -0.195 1.442 -0.351; C 2.005 1.199 2.777; C 1.722 -0.152 2.136; N 0.367 -0.321 1.645; C -0.693 -0.312 2.636; C -0.598 -1.451 3.636; H 1.388 1.362 3.662; H 1.808 2.013 2.076; H 3.050 1.262 3.088; H 2.402 -0.301 1.293; H 1.956 -0.949 2.850; H -0.728 0.644 3.178; H -1.646 -0.389 2.105; H -1.461 -1.437 4.306; H -0.575 -2.414 3.122; H 0.296 -1.376 4.257"}}, {"species": "HF", "name": "hydrogen fluoride", "formula": "HF", "smiles": "F", "spin": "singlet"}, {"species": "SiH2F(NEt2)", "name": "(diethylamino)fluorosilane", "formula": "C4H12FNSi", "spin": "singlet", "starts_relaxed": {"by the learned potential": 36, "by DFT, until clearly higher": 3}, "in_PBE0-D3(BJ)": {"bonds_to_the_centre": [{"ligand": "H", "count": 2, "distances_Å": {"Si–H": 1.48}, "bond_order": 0.91, "relaxed_force_constant_N_per_m": 289, "ligand's_intrinsic_charge_e": -0.16}, {"ligand": "F", "count": 1, "distances_Å": {"Si–F": 1.609}, "bond_order": 0.61, "relaxed_force_constant_N_per_m": 478, "ligand's_intrinsic_charge_e": -0.58}, {"ligand": "NEt2", "count": 1, "distances_Å": {"Si–N": 1.694}, "bond_order": 0.95, "relaxed_force_constant_N_per_m": 479, "ligand's_intrinsic_charge_e": -0.31}], "angles_degrees": {"F–Si–H": [105], "F–Si–N": [115], "H–Si–H": [115], "H–Si–N": [109]}, "centre's_charge_e": {"intrinsic": 1.22, "Bader": 3.0}, "dipole_moment_D": 2.21, "highest_filled_level_eV": -6.85, "orbital_gap_eV": 6.62, "zero_point_energy_kJ_per_mol": 420.5, "entropy_at_298_K_J_per_mol_K": 402, "strongest_harmonic_infrared_bands_[cm⁻¹,km/mol]": [[919, 151], [934, 114], [1226, 104], [2247, 216], [3129, 108]], "atoms_Å": "Si 0.000 0.000 0.000; H -0.098 -0.129 -1.471; H 1.151 0.803 0.470; F -1.307 0.830 0.438; C 1.778 -2.808 2.027; C 0.684 -1.756 1.994; N 0.112 -1.550 0.673; C -0.604 -2.672 0.088; C -1.873 -3.061 0.827; H 1.398 -3.799 1.771; H 2.574 -2.558 1.325; H 2.207 -2.872 3.029; H 1.098 -0.801 2.330; H -0.098 -2.015 2.719; H 0.063 -3.538 0.019; H -0.853 -2.406 -0.943; H -2.562 -2.216 0.884; H -1.663 -3.394 1.845; H -2.376 -3.881 0.312"}}, {"species": "H2", "name": "hydrogen", "formula": "H2", "smiles": "[H][H]", "spin": "singlet"}], "run_times": ["search over shapes, conformers and spins, with the learned potential OrbMol-v2, 4 runs (2 to 19 atoms): 10 to 46 s each on 4 vCPUs (AMD EPYC, Intel Xeon).", "PBE0-D3(BJ) relaxations and vibrations, in the DFT code, 2 runs (19 atoms): 48 to 58 s each on 8 vCPUs (AMD EPYC).", "single points in four functionals, with PBE0's charges and bond orders, in the DFT code, 3 runs (19 to 21 atoms): 47 to 93 s each on 8 vCPUs (AMD EPYC).", "PBE0-D3(BJ) relaxations and vibrations, in the DFT code, 2 runs (2 atoms): 3 to 4 s each on 4 vCPUs (AMD EPYC).", "single points in four functionals, with PBE0's charges and bond orders, in the DFT code, 2 runs (2 atoms): 9 to 10 s each on 4 vCPUs (AMD EPYC).", "CCSD(T) in a triple-zeta basis, and MP2 in a quadruple-zeta one, in the DFT code, 3 runs (19 to 21 atoms): 98 to 251 s each on 16 vCPUs (AMD EPYC).", "CCSD(T) in a triple-zeta basis, and MP2 in a quadruple-zeta one, in the DFT code, 2 runs (2 atoms): 3 s each on 4 vCPUs (AMD EPYC).", "search for the saddle point, with the learned potential OrbMol-v2 (21 atoms): 387 s on 4 vCPUs (AMD EPYC).", "PBE0-D3(BJ) saddle search and vibrations, in the DFT code (21 atoms): 114 s on 8 vCPUs (AMD EPYC)."]}